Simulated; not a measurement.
{"formula": "PdAu14In", "space_group": "Amm2", "property": "Bader charges", "method": {"name": "r²SCAN, with Bader's analysis of the density", "program": "our DFT code", "known_error": "In our tests on over 100 crystals, our DFT code's and VASP's mean charges of an element differed by 0.01 e in the median, and by about 0.3 e at most, in perchlorates, where our DFT code's match a calculation with all the electrons."}, "notes": ["Sites are numbered by element in the order of the structure's list, and are given only where an element's atoms differ by 0.05 e or more.", "A Bader charge is not an oxidation state: in a salt it's usually smaller, and in an alloy it also counts how the atoms share the space.", "Our own script averages the atoms' charges, and gives any maximum of the density on a bond between two like atoms of a non-metal or metalloid to those atoms.", "Electrons between the atoms, as in an electride, count as an atom's unless the density has a maximum there.", "The values leave out spin–orbit coupling."], "values": {"mean_charges_e": {"Pd": -0.05, "Au": -0.06, "In": 0.94}, "charges_of_unlike_sites_e": {"Au1": -0.03, "Au2": -0.01, "Au3": -0.02, "Au4": -0.06, "Au5": -0.18, "Au6": 0.0, "Au7": -0.09}, "mean_basin_volumes_Å3": {"Pd": 16.2, "Au": 17.8, "In": 14.9}}, "structure": {"cell": {"a": 9.652, "b": 5.759, "c": 10.101}, "sites": [["Pd", "2a", 0, 0, 0], ["Au", "2b", 0.5, 0, 0.1668], ["Au", "2b", 0.5, 0, 0.6666], ["Au", "4c", 0.2485, 0, 0.8336], ["Au", "4c", 0.2507, 0, 0.3326], ["Au", "4d", 0, 0.2489, 0.2499], ["Au", "4e", 0.5, 0.2498, 0.4172], ["Au", "8f", 0.2485, 0.2488, 0.0824], ["In", "2a", 0, 0, 0.4999]], "relaxed_in": "r²SCAN", "starting_structure": "a calculated one from the Alexandria database"}, "ground_state": {"method": "r²SCAN", "program": "our DFT code", "energy_above_hull_meV_per_atom": 10, "magnetic_order": "none"}, "run_times": {"this_property": ["Our DFT code, r²SCAN single point with Bader charges (16 atoms, 768 k-points): 91 s on 16 vCPUs (Intel Xeon)."]}}